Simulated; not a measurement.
{"material": "amorphous Zn₄₇Sn₃₇Ga₁₆ oxide", "nominal_atomic_percent": {"Ga": 6.53, "O": 59.18, "Sn": 15.1, "Zn": 19.18}, "how_its_cells_were_made": "The learned potential PET-MAD-S 1.6 cooled 6 melts of about 99 atoms (starting temperature 3200 to 3700 K) at 70 to 81 K/ps, with its pressure corrected to DFT's, to 45% of their starting temperature, and then to 300 K in a few ps. VASP, in r²SCAN+rVV10 without spin, then relaxed each glass's atoms and volume at 0 K. Springs kept the hot anions from pairing. So fast a quench leaves more disorder than a real glass has, and the composition may really crystallise or unmix.", "cells": 6, "density": {"method": "The volume that VASP's r²SCAN+rVV10 gave after the learned potential's quench.", "known_error": "It was 4% from the measured density (root mean square) in 45 oxide glasses and dense films.", "g_per_cm3": 6.07}, "thermal_conductivity": {"method": "Calculated by the harmonic theory of Allen and Feldman, in r²SCAN+rVV10 without spin, by our plane-wave PAW DFT code. That relaxed each cell's atoms again at its volume, to 0.003 eV/Å, and found its force constants by perturbation theory, at 500 eV and Γ. They were interpolated to 4×4×4 wavevectors, with the long-ranged forces of the Born charges. A mode's diffusivity sums its couplings to the others by the heat flux, and we gave that sum's delta function a Gaussian's standard deviation of 0.97 to 1 meV, which is four spacings of the lower half of the modes. The modes have Bose–Einstein statistics, and the structure is frozen at every temperature. Anharmonicity, the long free paths of sound waves, any electrons' heat and a film's interfaces are left out.", "known_error": "It usually reads low, and it failed its check on films. For about 55 bulk oxide glasses at room temperature, it gave a median 0.8 of the measured value, and 0.65 to 1.1 for eight in ten. About a quarter of those were measured as diffusivities, which we multiplied by our own heat capacities. For 19 oxide and nitride films the median was 0.8 too, but that range was 0.5 to 1.6, and it predicted the changes between one laboratory's films no better than assuming none. In–Zn and In–Ga–Zn oxides read 0.45 to 0.75, and no oxide of Hf or Zr could be checked. Other temperatures are nearly unchecked, and the cold values can be much lower still, as Si₃N₄'s was at 100 K.", "numerical_tests": "In tests on three to fourteen oxide cells each, other k-points, a higher cutoff or HSE06 moved the value at 300 K by under 2%. Twice the atoms moved Al₂O₃'s by 2%, and SiO₂'s by −1 ± 8%. VASP's force constants, with our own sum, agreed within 3% in two cells.", "cautions": ["Some of these results are doubtful; see the notes after them."], "at_300_k_w_per_m_k": 0.822, "its_standard_error_over_the_cells": 0.02, "by_cell_at_300_k_w_per_m_k": {"1": 0.799, "2": 0.799, "3": 0.86, "4": 0.854, "5": 0.739, "6": 0.881}, "thermal_diffusivity_at_300_k_mm2_per_s": 0.313, "by_temperature_w_per_m_k": {"100 K": 0.464, "150 K": 0.609, "200 K": 0.707, "250 K": 0.775, "300 K": 0.822, "400 K": 0.88, "500 K": 0.911, "600 K": 0.929}, "notes_on_the_results": {"cautions": ["In cell 4, the Bragg reflections are near or over our limit for a glass, so there may be some crystalline order.", "In cell 3, some interpolated modes away from Γ are imaginary, and are left out."]}}, "minimum_thermal_conductivity": {"method": "Cahill and Pohl's formula, for comparison, with the speeds of sound from Voigt's averages of VASP's r²SCAN+rVV10 elastic constants. For those a learned potential proposed how the ions follow a strain.", "known_error": "For about 75 oxides and nitrides, the value at 300 K was a median 1.0 times the measured one, and 0.7 to 1.6 for eight in ten. Such cells' Young's moduli average about a fifth under the measured ones, so the speeds are probably a tenth low.", "longitudinal_and_transverse_speeds_km_per_s": [5.28, 2.65], "at_300_k_w_per_m_k": 0.98, "at_high_temperature_w_per_m_k": 1.1}, "thermodynamics": {"method": "Our harmonic sums over the same r²SCAN+rVV10 modes of our DFT code, at constant volume.", "known_error": "They weren't checked against measurements. They leave out anharmonicity, expansion, the glass transition and the configurational entropy.", "heat_capacity_j_per_g_k": {"100 K": 0.193, "150 K": 0.28, "200 K": 0.347, "250 K": 0.397, "300 K": 0.433, "400 K": 0.479, "500 K": 0.505, "600 K": 0.52}, "vibrational_entropy_at_300_k_j_per_k_and_mole_of_atoms": 21.2, "zero_point_energy_mev_per_atom": 64.4}, "vibrations": {"method": "Our sums over the same harmonic r²SCAN+rVV10 modes and Allen–Feldman diffusivities of our DFT code, with the cells pooled. A participation ratio is 1 where all atoms share a mode's energy equally.", "known_error": "They weren't checked against measurements. In four cells of various glasses, VASP's wavenumbers agreed within about 5 cm⁻¹ (root mean square). So small a cell describes the lowest band poorly, and overstates a localised mode's participation ratio.", "columns": ["per cent of the modes", "their mean diffusivity in mm²/s", "per cent of the conductivity at 300 K", "their mean participation ratio at Γ", "per cent of the infrared intensity at Γ, by the Born charges of every cell"], "by_wavenumber_per_cm": {"0 to 50": [1.6, 0.971, 6.3, 0.19, 0.3], "50 to 100": [8.6, 0.459, 16.2, 0.28, 1.3], "100 to 150": [12.0, 0.392, 18.8, 0.34, 2.2], "150 to 200": [10.1, 0.381, 15.0, 0.39, 3.9], "200 to 250": [9.2, 0.33, 11.4, 0.4, 5.6], "250 to 300": [8.0, 0.25, 7.2, 0.39, 8.1], "300 to 350": [6.3, 0.196, 4.2, 0.32, 7.6], "350 to 400": [5.2, 0.183, 3.0, 0.24, 11.3], "400 to 450": [5.5, 0.199, 3.2, 0.21, 13.0], "450 to 500": [5.9, 0.237, 3.8, 0.25, 12.7], "500 to 550": [6.0, 0.232, 3.5, 0.25, 11.3], "550 to 600": [6.1, 0.218, 3.0, 0.23, 8.0], "600 to 650": [5.1, 0.206, 2.1, 0.2, 5.5], "650 to 700": [4.7, 0.162, 1.4, 0.16, 4.3], "700 to 750": [3.8, 0.103, 0.6, 0.1, 3.1], "750 to 800": [1.7, 0.037, 0.1, 0.04, 1.3], "800 to 850": [0.3, 0.018, 0.0, 0.02, 0.5]}}, "dielectric_response": {"method": "Perturbation theory in r²SCAN+rVV10 by our DFT code, on a shifted 2×2×2 mesh, with the ions' part from the harmonic modes at Γ. One soft mode can dominate that part in a cell, so these are medians over every cell.", "known_error": "These weren't themselves checked against measurements. In 356 oxide cells both constants were a median 2% above those of a method in VASP, whose static constant erred by about 25% against measured oxides. That one was 1.6 to 1.8 times too high for five of nine films with much La or Zr, and only 0.4 to 0.6 of the four highest measured constants, those of Nb₂O₅, SrTa₂O₆, LaLuO₃ and a bismuth borate.", "electronic_dielectric_constant": 4.17, "static_dielectric_constant": 15.6, "mean_born_charges_e": {"Ga": 3.02, "O": -2.06, "Sn": 3.97, "Zn": 2.2}}, "run_times": ["r²SCAN+rVV10 relaxation, perturbation theory with a field and Allen–Feldman sums in our DFT code, 6 runs (98 to 103 atoms): 497 to 674 s each on 16 vCPUs (AMD EPYC)."]}